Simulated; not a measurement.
{"property": "formation energy and charge levels of a defect in a 2D semiconductor or insulator", "host": "monolayer MoTe₂ (2H)", "formula": "MoTe2", "defect": "La on a site of Mo", "symbol": "La_Mo", "series": ["Atoms on a site of Mo, in monolayer MoTe₂, with what is put in changing", "Monolayers with La on the site of a cation, with the host changing"], "method": "Plane-wave PAW DFT in our DFT code, on a free-standing monolayer that repeats only in its plane, with no symmetry and no vibrations. r²SCAN+rVV10 made 67 rough relaxations in a cell of 36 sites at one k-point, from different sites, remade bonds, random moves and net spins, and from the lowest neutral shapes among 120 relaxations in the learned potential PET-MAD and in another. r²SCAN+rVV10 relaxed the lowest few at each charge in the main cell of 108 sites at Γ, and HSE06, which has no dispersion here, relaxed the lowest few of those, and each charge's shape at the next. r²SCAN+rVV10 also tried HSE06's lowest. rev-vdW-DF2 relaxed only r²SCAN+rVV10's lowest, or failing that HSE06's. Each of these three functionals has its own lattice, which is held. Forces were brought under 0.025 eV/Å. The charges from −2 to +2 were tried. The screened hybrid is a single point on HSE06's structure. It is r²SCAN with a share of exact exchange that follows the sheet's calculated screening, from 5% at short range to 100% at long range. Spin–orbit coupling is only in the values that name it, which are single points with any moment along the normal. Each listed charge's lowest state in the main cell was tested by our DFT code's search for lower electronic states. A charged cell is corrected to a lone defect by our own form of the dielectric-slab correction (after Komsa and others, Phys. Rev. X 4, 031044), with r²SCAN+rVV10's static polarisabilities and the far atoms' potentials.", "lab_check_and_known_error": "This kind missed its lab check for levels, sites and ionisation energies, and passed it for the type of doping. The levels were measured by tunnelling in Mo and W dichalcogenides on substrates, while these sheets are free, and are themselves uncertain by 0.1 to 0.35 eV. With spin–orbit shifts added, HSE06's one-electron levels missed 21 measured depths by 0.30 eV on average (14% of the gap, against a mark of 10%), mostly by being shallower, and ordered 87% of clearly different pairs rightly. Its charge transition levels missed 12 by 0.29 eV (15%), the screened hybrid's by 0.27 (14%), and both ordered only 55% rightly. HSE06 had the measured type of doping in 24 of 26 cases, and the site, shape or spin in 10 of 14, some of them measured on thicker crystals, and two hosts' ionisation energies missed by 3% on average. Before doubtful measurements were set aside those were 25 of 29, 10 of 15 and, for three hosts, 6%. No formation energy was checked against a measurement. In r²SCAN+rVV10, and mostly in Mo and W dichalcogenides, a cell about twice as large moved formation energies and levels by 0.02 eV on average (under 1% of the mean energy or gap), though a shallow carrier's can move by 0.2. In that functional VASP repeated 49 formation energies to 0.02 eV on average (0.7% of their mean size), and 99 levels to under 0.01 eV (0.3% of the gap). In 59 cases from across this kind, a search with three times the starts found an HSE06 state that was over 0.1 eV lower (4% of a typical gap) at 10 of 195 charges, by up to 0.85 eV, though at none in a Mo or W dichalcogenide.", "definitions": "A defect counts as named while its guests stay near their sites and no other atom leaves its own by most of a bond. Other defects of the same atoms, such as swaps, weren't searched in full. Charge transition levels are thermodynamic, between the lowest shapes and spins found at each charge, and include the weakly screened energy of charging a sheet in vacuum. Of the band gaps, only the screened hybrid's and G₀W₀'s have that energy too, so a level just beyond another method's edge (a negative depth) can be inside a free sheet's gap. The screened hybrid's depths can be a few tenths of an eV too large, as its gap is mostly wider than G₀W₀'s and lacks spin–orbit coupling. A substrate or a dielectric would narrow the gap, and make donors and acceptors shallower. A carrier spreads over the cell if its mean weight on the outer half of the atoms is over 60% of that on all. A charge that is only such a carrier isn't counted, and a method that doesn't hold a charge has no value for its levels. A defect that is positive at mid-gap acts as a donor, and one that is negative as an acceptor, while a neutral one may still be a deep trap. There two charges are given where a level lies within 0.1 eV, and a neutral defect's spread carrier counts as given up. The screening length is 2π times the in-plane polarisability. One-electron levels are Kohn–Sham eigenvalues above that method's valence band, aligned by the far atoms with no charge correction. They're among the ten bands on either side of the last filled one, less those that spread over the cell. Without spin or spin–orbit coupling each holds two electrons. HSE06's solid reservoirs have r²SCAN+rVV10's cells, which are scaled to its own minimum unless they hold layers, chains or molecules. In a limit that is rich in one of the host's elements, the monolayer sets the other's, and no further compound is considered. A method in which the monolayer is unstable against its elements has no such limits. Heights count from the bent sheet, and nearest atoms are in Å from the defect's middle, with z along the normal. Moments are Hirshfeld's. A small v is a vacancy.", "notes": ["La_Mo(+1) has another spin within 0.05 eV in HSE06, so its spin is undecided.", "La_Mo(+1) has opposed moments in HSE06, which favours them, so it may be a broken-symmetry stand-in for the true spin state. Its largest moment is 0.6 μB there, and 0.5 in r²SCAN+rVV10.", "La_Mo(0) has another spin within 0.05 eV in HSE06, so its spin is undecided.", "La_Mo(0) has opposed moments in HSE06, which favours them, so it may be a broken-symmetry stand-in for the true spin state. Its largest moment is 0.6 μB there, and 0.5 in r²SCAN+rVV10.", "La_Mo(-1) has another spin within 0.05 eV in HSE06, so its spin is undecided.", "La_Mo(-1) has opposed moments in HSE06, which favours them, so it may be a broken-symmetry stand-in for the true spin state. Its largest moment is 0.7 μB there, and 0.6 in r²SCAN+rVV10.", "La_Mo(-2) has opposed moments in HSE06, which favours them, so it may be a broken-symmetry stand-in for the true spin state. Its largest moment is 0.7 μB there, and 0.6 in r²SCAN+rVV10.", "At the charge +2, r²SCAN+rVV10 didn't hold a further hole at the defect.", "In the screened hybrid the charge +1 is stable over less than 0.15 eV, which is within the method's error."], "host_values": {"lattice_constants_Å": {"HSE06": [3.512], "r²SCAN+rVV10": [3.54], "rev-vdW-DF2": [3.538]}, "bonds_in_HSE06_Å": {"Mo–Te": [2.7]}, "band_gap_eV": {"HSE06": 1.57, "screened hybrid": 1.9, "r²SCAN+rVV10": 1.17, "rev-vdW-DF2": 1.11, "r²SCAN+rVV10 with spin–orbit coupling": 1.04, "G₀W₀ from r²SCAN, on HSE06's structure": 1.67}, "valence_band_from_the_vacuum_eV": {"HSE06": -5.22, "screened hybrid": -5.4, "r²SCAN+rVV10": -5.08, "rev-vdW-DF2": -5.08, "r²SCAN+rVV10 with spin–orbit coupling": -4.95}, "static_screening_length_in_r²SCAN+rVV10_Å": 67.6, "carriers_trapped_by_the_perfect_sheet": {"about": "In the same cells and methods, the sheet with no defect was searched for a pair of holes or of electrons that traps itself, from joined atoms and broken bonds, and in HSE06 for a single carrier, from a few distortions. A positive depth means that they are lower trapped than in the band, and a negative one that the state is metastable. No barrier to trapping was calculated, and none of this was checked against a measurement.", "states": [{"carriers": "an electron", "structure_in_HSE06": "No bond is made or broken. The largest moment is 0.78 μB, on Mo.", "transition": "(0/-1)", "below_the_conduction_band_eV": {"HSE06": -0.06, "screened hybrid": 0.02}}, {"carriers": "two electrons", "structure_in_HSE06": "No bond is made or broken. The largest moment is 0.80 μB, on Mo.", "transition": "(0/-2)", "below_the_conduction_band_eV": {"HSE06": -0.33, "screened hybrid": -0.24}}]}, "formation_energy_eV_per_formula_unit": {"HSE06": -1.0, "r²SCAN+rVV10": -0.66, "rev-vdW-DF2": -0.53}}, "formation_energy_when_neutral_eV": {"from double-hcp La and bcc Mo": {"HSE06": 0.02, "r²SCAN+rVV10": -0.21, "rev-vdW-DF2": 0.18}, "on the two limits": "They are lower bounds, since a guest's own compounds with the host's elements may form first, which can raise them by several eV.", "Mo-rich, with La from double-hcp La": {"HSE06": 0.02, "r²SCAN+rVV10": -0.21, "rev-vdW-DF2": 0.18}, "Te-rich, with La from double-hcp La": {"HSE06": -0.98, "r²SCAN+rVV10": -0.87, "rev-vdW-DF2": -0.35}}, "charge_with_the_Fermi_level_at_mid_gap": {"HSE06": "0 or -1", "screened hybrid": "0 or -1", "r²SCAN+rVV10": "0 or -1", "rev-vdW-DF2": "0 or -1"}, "charges_stable_within_the_gap": {"HSE06": [0, -1, -2], "screened hybrid": [1, 0, -1, -2]}, "charge_transition_levels": [{"transition": "(+1/0)", "from_the_vacuum_eV": {"HSE06": -5.37, "screened hybrid": -5.33, "r²SCAN+rVV10": -5.31, "rev-vdW-DF2": -5.21}, "above_the_valence_band_eV": {"HSE06": -0.15, "screened hybrid": 0.07, "r²SCAN+rVV10": -0.23, "rev-vdW-DF2": -0.13}, "below_the_conduction_band_eV": {"HSE06": 1.72, "screened hybrid": 1.83, "r²SCAN+rVV10": 1.41, "rev-vdW-DF2": 1.24}}, {"transition": "(0/-1)", "from_the_vacuum_eV": {"HSE06": -4.49, "screened hybrid": -4.45, "r²SCAN+rVV10": -4.48, "rev-vdW-DF2": -4.57, "r²SCAN+rVV10 with spin–orbit coupling": -4.46}, "above_the_valence_band_eV": {"HSE06": 0.73, "screened hybrid": 0.95, "r²SCAN+rVV10": 0.59, "rev-vdW-DF2": 0.51, "r²SCAN+rVV10 with spin–orbit coupling": 0.49}, "below_the_conduction_band_eV": {"HSE06": 0.84, "screened hybrid": 0.95, "r²SCAN+rVV10": 0.58, "rev-vdW-DF2": 0.59, "r²SCAN+rVV10 with spin–orbit coupling": 0.55}}, {"transition": "(-1/-2)", "from_the_vacuum_eV": {"HSE06": -3.88, "screened hybrid": -3.85, "r²SCAN+rVV10": -3.88, "rev-vdW-DF2": -3.98, "r²SCAN+rVV10 with spin–orbit coupling": -3.85}, "above_the_valence_band_eV": {"HSE06": 1.34, "screened hybrid": 1.55, "r²SCAN+rVV10": 1.2, "rev-vdW-DF2": 1.1, "r²SCAN+rVV10 with spin–orbit coupling": 1.09}, "below_the_conduction_band_eV": {"HSE06": 0.23, "screened hybrid": 0.36, "r²SCAN+rVV10": -0.02, "rev-vdW-DF2": 0.01, "r²SCAN+rVV10 with spin–orbit coupling": -0.05}}], "agreement_of_the_methods": "HSE06, r²SCAN+rVV10 and rev-vdW-DF2 disagree on the sign of the formation energy from the elements, and span 0.39 eV, or 186% of the largest. HSE06, screened hybrid, r²SCAN+rVV10 and rev-vdW-DF2 agree on its charge at mid-gap, though a level lies close to there. From the vacuum, the 4 functionals' (+1/0) levels span 0.16 eV, or 10% of HSE06's gap. From the vacuum, the 4 functionals' (0/-1) levels span 0.12 eV, or 8% of HSE06's gap. From the vacuum, the 4 functionals' (-1/-2) levels span 0.13 eV, or 8% of HSE06's gap.", "states": [{"charge": 1, "method": "HSE06", "net_spin_μB": 0, "structure": "One La lies on a site of Mo, with 6 Te at 3.05 Å and 6 Mo at 3.71 (×4) and 3.77 (×2) Å.", "largest_moments_μB": ["Mo -0.57", "Mo 0.57", "Mo 0.57", "Mo -0.56", "Mo -0.16", "Mo 0.15", "Mo -0.15"], "Bader_charges_e": ["La +1.49"], "one_electron_levels_in_the_gap_eV": {"HSE06": ["0.45: up, empty, 66% on Mo, 31% on Te", "0.87: up, empty, 66% on Mo, 28% on Te, 5% on La", "1.08: up, empty, 70% on Mo, 28% on Te", "1.54: up, empty, 56% on Mo, 42% on Te", "0.45: down, empty, 66% on Mo, 31% on Te", "0.87: down, empty, 66% on Mo, 28% on Te, 5% on La", "1.07: down, empty, 70% on Mo, 28% on Te", "1.54: down, empty, 56% on Mo, 42% on Te"]}, "charge_correction_eV": 0.62, "nearest_atoms": ["La 0.00 0.00 0.01", "Te -2.05 -1.18 -1.92", "Te -2.05 -1.18 1.92", "Te 0.01 2.39 -1.89", "Te 2.07 -1.19 -1.89", "Te 0.01 2.39 1.90", "Te 2.08 -1.19 1.90", "Mo -3.71 -0.09 0.00", "Mo -1.93 -3.17 0.00", "Mo 1.94 -3.18 0.00", "Mo -1.78 3.27 0.00", "Mo 3.77 -0.11 0.00", "Mo 1.79 3.33 0.00"], "next_states_found": [{"higher_by_eV": {"HSE06": 0.0}, "net_spin_μB": 2, "structure": "One La lies on a site of Mo, with 6 Te at 3.05 Å and 6 Mo at 3.71 (×4) and 3.76 (×2) Å."}]}, {"charge": 0, "method": "HSE06", "net_spin_μB": 1, "structure": "One La lies on a site of Mo, with 6 Te at 3.05 Å and 6 Mo at 3.71 (×5) and 3.72 Å.", "largest_moments_μB": ["Mo -0.60", "Mo 0.60", "Mo -0.59", "Mo 0.59", "Mo 0.50", "Mo 0.50", "Mo 0.16"], "Bader_charges_e": ["La +1.48"], "one_electron_levels_in_the_gap_eV": {"HSE06": ["0.88: up, empty, 66% on Mo, 28% on Te, 6% on La", "1.02: up, empty, 70% on Mo, 28% on Te", "1.49: up, empty, 56% on Mo, 42% on Te", "0.86: down, empty, 69% on Mo, 27% on Te", "0.90: down, empty, 64% on Mo, 29% on Te, 7% on La", "1.23: down, empty, 66% on Mo, 31% on Te"], "r²SCAN+rVV10 with spin–orbit coupling": ["0.38 (×2): empty", "0.40: empty", "0.65: empty", "0.81: empty"]}, "nearest_atoms": ["La 0.00 0.00 0.00", "Te -2.06 -1.19 1.91", "Te -2.06 -1.19 -1.91", "Te 2.04 -1.19 -1.92", "Te -0.02 2.37 -1.92", "Te 2.04 -1.19 1.92", "Te -0.01 2.36 1.92", "Mo 3.70 -0.10 0.00", "Mo 1.76 3.26 0.00", "Mo -1.95 -3.16 0.00", "Mo -3.72 -0.10 0.00", "Mo 1.92 -3.17 0.00", "Mo -1.79 3.25 0.00"], "next_states_found": [{"higher_by_eV": {"HSE06": 0.0}, "net_spin_μB": 3, "structure": "One La lies on a site of Mo, with 6 Te at 3.05 Å and 6 Mo at 3.71 Å."}]}, {"charge": -1, "method": "HSE06", "net_spin_μB": 0, "structure": "One La lies on a site of Mo, with 6 Te at 3.04 Å and 6 Mo at 3.70 (×5) and 3.71 Å.", "largest_moments_μB": ["Mo -0.72", "Mo 0.72", "Mo -0.54", "Mo 0.54", "Mo 0.53", "Mo -0.53", "Mo 0.15"], "Bader_charges_e": ["La +1.47"], "one_electron_levels_in_the_gap_eV": {"HSE06": ["0.13: up, filled, 67% on Mo, 30% on Te", "0.96: up, empty, 66% on Mo, 29% on Te, 5% on La", "1.24: up, empty, 63% on Mo, 34% on Te", "0.13: down, filled, 67% on Mo, 30% on Te", "0.95: down, empty, 66% on Mo, 29% on Te, 5% on La", "1.23: down, empty, 63% on Mo, 34% on Te"], "r²SCAN+rVV10 with spin–orbit coupling": ["0.11 (×2): filled", "0.45 (×2): empty", "0.83 (×2): empty"]}, "charge_correction_eV": 0.66, "nearest_atoms": ["La 0.00 0.00 0.00", "Te 2.03 -1.21 1.92", "Te 2.03 -1.21 -1.92", "Te -2.03 -1.21 1.92", "Te -2.03 -1.21 -1.92", "Te 0.00 2.33 1.94", "Te 0.00 2.34 -1.94", "Mo 1.89 -3.18 0.00", "Mo -1.89 -3.19 0.00", "Mo -1.76 3.24 0.00", "Mo 1.76 3.24 0.00", "Mo 3.70 -0.16 0.00", "Mo -3.70 -0.17 0.00"], "next_states_found": [{"higher_by_eV": {"HSE06": 0.01}, "net_spin_μB": 2, "structure": "One La lies on a site of Mo, with 6 Te at 3.04 Å and 6 Mo at 3.67 (×2), 3.70 (×2) and 3.71 (×2) Å. Its moments are opposed (a broken-symmetry state), so this isn't a true gap between multiplets."}, {"higher_by_eV": {"HSE06": 0.09}, "net_spin_μB": 4, "structure": "One La lies on a site of Mo, with 6 Te at 3.05 Å and 6 Mo at 3.74 Å."}]}, {"charge": -2, "method": "HSE06", "net_spin_μB": 1, "structure": "One La lies on a site of Mo, with 6 Te at 3.04 Å and 6 Mo at 3.67 (×4) and 3.70 (×2) Å.", "largest_moments_μB": ["Mo 0.66", "Mo 0.66", "Mo -0.56", "Mo -0.56", "Mo 0.48", "Mo 0.48", "Mo 0.14"], "Bader_charges_e": ["La +1.46"], "one_electron_levels_in_the_gap_eV": {"HSE06": ["0.18 (×2): up, filled, 64% on Mo, 32% on Te", "1.23: up, empty, 59% on Mo, 38% on Te", "0.14: down, filled, 72% on Mo, 27% on Te", "0.26: down, filled, 53% on Mo, 39% on Te, 8% on La", "1.09: down, empty, 68% on Mo, 27% on Te, 5% on La"], "r²SCAN+rVV10 with spin–orbit coupling": ["0.14 (×2): filled", "0.20 (×2): filled", "0.55: empty", "0.86: empty"]}, "charge_correction_eV": 2.63, "nearest_atoms": ["La 0.00 0.00 0.01", "Te 2.01 -1.16 -1.94", "Te 2.01 -1.16 1.95", "Te 0.01 2.35 -1.93", "Te -2.03 -1.18 -1.93", "Te 0.01 2.35 1.94", "Te -2.03 -1.18 1.94", "Mo 3.66 -0.08 0.00", "Mo 1.90 -3.13 0.00", "Mo 1.77 3.22 0.00", "Mo -1.90 -3.14 0.00", "Mo -3.70 -0.14 0.00", "Mo -1.73 3.28 0.00"], "next_states_found": [{"higher_by_eV": {"HSE06": 0.23}, "net_spin_μB": 3, "structure": "One La lies on a site of Mo, with 6 Te at 3.04 Å and 6 Mo at 3.67 (×2), 3.72 and 3.74 (×3) Å. Its moments are opposed (a broken-symmetry state), so this isn't a true gap between multiplets."}]}], "run_times": ["r²SCAN+rVV10 single point in our DFT code (36 atoms): 14 s on 4 vCPUs (AMD EPYC).", "r²SCAN+rVV10 rough relaxations of the search, up to eight in turn, in our DFT code, 18 runs (36 atoms): 41 to 1,591 s each on 4 vCPUs (AMD EPYC 9755).", "relaxations with a learned potential, and not DFT (36 atoms): 2 s on one shared H100.", "relaxations with the learned potential PET-MAD, and not DFT (36 atoms): 59 s on 16 vCPUs (AMD EPYC).", "r²SCAN+rVV10 single point in our DFT code, 6 runs (108 atoms): 43 to 280 s each on 16 vCPUs (AMD EPYC, AMD EPYC 9755, Intel Xeon 6975P-C).", "r²SCAN+rVV10 relaxation in our DFT code, 10 runs (108 atoms): 147 to 512 s each on 16 vCPUs (AMD EPYC 9755, Intel Xeon 6975P-C, Intel Xeon Platinum 8488C).", "HSE06 single point in our DFT code (108 atoms): 14 s on one H100.", "HSE06 relaxation in our DFT code, 11 runs (108 atoms): 19 to 59 s each on one H100.", "HSE06 search for a lower electronic state in our DFT code, 4 runs (108 atoms): 50 to 62 s each on one H100.", "r²SCAN+rVV10 search for a lower electronic state in our DFT code, 5 runs (108 atoms): 734 to 3,043 s each on 16 vCPUs (AMD EPYC 9755, Intel Xeon 6975P-C).", "screened hybrid single point in our DFT code (108 atoms): 31 s on one H200.", "screened hybrid single point with a search for a lower electronic state in our DFT code, 4 runs (108 atoms): 143 to 180 s each on one H100.", "rev-vdW-DF2 single point in our DFT code (108 atoms): 26 s on 16 vCPUs (AMD EPYC).", "rev-vdW-DF2 relaxation with a search for a lower electronic state in our DFT code, 4 runs (108 atoms): 312 to 588 s each on 16 vCPUs (Intel Xeon 6975P-C, Intel Xeon Platinum 8375C).", "r²SCAN+rVV10 spin–orbit single point in our DFT code (108 atoms): 15 s on one H200.", "r²SCAN+rVV10 spin–orbit single point with a search for a lower electronic state in our DFT code, 4 runs (108 atoms): 57 to 88 s each on one H100."]}